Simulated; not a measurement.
{"formula": "CuMnInTe3", "space_group": "Cm", "property": "magnetic ordering temperature, exchange couplings and magnons", "method": {"name": "r²SCAN linear response, with a classical Monte Carlo", "program": "The DFT code and UppASD 6.0.2"}, "notes": ["These values belong to the calculated collinear order, which may well not be the real one, and another order would have others.", "The spins are turned slightly, with all the electrons free to relax, and the energy is mapped on E = −Σ J e·e over pairs of unit vectors, so a positive J favours parallel spins.", "The model leaves out anisotropy, which can hold a collinear order against a small gain.", "The Curie–Weiss temperature is much rougher than an ordering temperature, and can have the wrong sign where couplings compete.", "A coupling's neighbours are the number of such pairs that an atom of its first site has, on average.", "With the same couplings, quantum spins S would have mean-field and Curie–Weiss temperatures (S + 1)/S times as large as these classical ones.", "The values leave out spin–orbit coupling.", "The remaining notes are on the crystal's structure and ground state.", "Without a U, the gap in r²SCAN+rVV10 of a compound with moments on an open d shell can be several times too narrow.", "r²SCAN+rVV10 can choose the wrong magnetic order, or give one to a crystal that really has none."], "values": {"neel_temperature_K": null, "mean_field_temperature_K": 117, "curie_weiss_temperature_K": -144, "model_keeps_the_order": false, "magnon_bandwidth_meV": null, "mean_spins_with_what_they_induce_μB": {"Mn": 4.92}, "chief_couplings": [{"pair": "Mn–Mn", "distance_Å": 4.4, "neighbours": 2, "spins": "opposed", "J_meV": -14.3}, {"pair": "Mn–Mn", "distance_Å": 6.22, "neighbours": 2, "spins": "parallel", "J_meV": -0.19}, {"pair": "Mn–Mn", "distance_Å": 7.62, "neighbours": 12, "spins": "67% opposed", "J_meV": -0.6}]}, "structure": {"cell": {"a": 14.604, "b": 4.397, "c": 6.221, "beta": 115.18}, "sites": [["Cu", "2a", 0, 0, 0], ["Mn", "2a", 0.3388, 0, 0.3271], ["In", "2a", 0.6647, 0, 0.6404], ["Te", "2a", 0.161, 0, 0.924], ["Te", "2a", 0.4959, 0, 0.2074], ["Te", "2a", 0.8464, 0, 0.5891]], "relaxed_in": "r²SCAN+rVV10", "starting_structure": "a calculated one from the Materials Project"}, "ground_state": {"method": "r²SCAN+rVV10", "program": "dft", "energy_above_hull_meV_per_atom": 24, "magnetic_order": "antiferromagnetic"}, "notes_on_the_results": {"notes": ["In this calculation it is an insulator.", "All of one atom's couplings add up to: Mn +30.3 meV. In such a sum each counts as positive where it favours this order. The model fades them out between 7 and 14 Å, and each sum is of the faded ones, though the chief couplings are given whole. In the model, parallel spins lie 34 meV per spin above this order, with the structure held.", "Cooling periodic samples in UppASD finds nothing that counts as another order, but minimising the model's energy in our own scripts finds a coplanar state, such as a spiral, 0.03 meV per spin below this order. That gain is 0.2% of that state's energy. In that state the Mn–Mn pairs at 7.62 Å that are parallel in this order have a mean cosine of −0.04, and the Mn–Mn pairs at 7.62 Å that are opposed in this order have a mean cosine of −0.52.", "In a classical Monte Carlo (UppASD) a sample that wasn't shaped for the lower state orders at 35 K, against 117 K in mean field. Since that state isn't the collinear order that was calculated, only the mean-field figure, which is nearly the same for both, is given as a value. In one direction the order has next to no stiffness, so the Monte Carlo's figure depends much on the shape of the sample that was simulated, and isn't given as a value.", "The response is on a k-mesh of 60 points, with a smearing of 0.05 eV.", "For Cr, Mn, Fe and Ni, r²SCAN's couplings are usually too strong (judging by Alaei et al., arXiv:2504.15764). Classical spins order too low, which partly hides that in the temperature."]}, "run_times": {"this_property": ["r²SCAN single point (12 atoms, 48 k-points, spin-polarised, light settings): 15 s on 16 vCPUs (AMD EPYC).", "r²SCAN single point with exchange couplings (12 atoms, 60 k-points, spin-polarised): 6.8 min on 16 vCPUs (Intel Xeon).", "UppASD, classical Heisenberg Monte Carlo temperature scan with the model's ground state and spin waves (2 spins and 68 couplings per cell, supercells of some thousands of spins): 68 s on 2 vCPUs (AMD EPYC).", "Together these used 1.9 vCPU-hours."]}}